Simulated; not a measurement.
{"material": "amorphous Sn₇₈In₁₇Si₅ oxide", "nominal_atomic_percent": {"In": 5.83, "O": 65.69, "Si": 1.72, "Sn": 26.76}, "how_its_cells_were_made": "The learned potential PET-MAD-S 1.6 cooled 6 melts of about 101 atoms (starting temperature 3400 to 3800 K) at 74 to 83 K/ps, with its pressure corrected to DFT's, to 45% of their starting temperature, and then to 300 K in a few ps. VASP, in r²SCAN+rVV10 without spin, then relaxed each glass's atoms and volume at 0 K. Springs kept the hot anions from pairing. So fast a quench leaves more disorder than a real glass has, and the composition may really crystallise or unmix.", "cell": "Number 3 of 6. One cell's values scatter about the glass's.", "atoms_in_the_cell": {"In": 6, "O": 67, "Si": 2, "Sn": 27}, "structure": {"method": "A learned potential's quench, last relaxed in r²SCAN+rVV10 by our DFT code.", "cubic_cell_side_angstrom": 10.897, "positions_angstrom": {"In": [[10.17, 10.24, 1.19], [10.23, 3.85, 3.36], [4.84, 8.08, 1.63], [4.61, 6.52, 5.02], [4.41, 3.33, 10.07], [1.94, 4.54, 1.74]], "O": [[10.84, 8.57, 2.29], [0.02, 8.83, 7.38], [4.81, 3.73, 3.13], [2.67, 6.42, 4.17], [3.47, 1.27, 4.2], [0.2, 7.64, 10.5], [2.29, 9.79, 3.65], [10.89, 3.61, 1.3], [7.76, 3.66, 9.61], [8.53, 0.24, 2.21], [6.65, 8.96, 7.1], [2.74, 1.99, 7.09], [6.39, 2.88, 5.82], [2.83, 4.17, 8.97], [0.08, 2.07, 4.84], [9.03, 2.73, 6.82], [0.59, 0.77, 2.22], [5.11, 6.36, 2.86], [5.29, 9.27, 3.66], [6.4, 4.62, 1.23], [0.55, 1.01, 8.11], [1.16, 10.17, 10.88], [2.31, 6.37, 6.95], [6.67, 6.43, 5.2], [5.38, 5.12, 9.42], [5.22, 2.71, 8.17], [6.31, 7.2, 0.26], [8.43, 8.51, 3.99], [6.34, 1.25, 2.78], [3.72, 8.4, 5.75], [2.4, 1.66, 9.81], [2.35, 9.12, 8.51], [6.33, 9.68, 1.32], [9.83, 1.21, 10.5], [9.02, 5.79, 2.7], [2.76, 7.97, 1.62], [6.6, 10.28, 9.72], [2.12, 10.44, 6.12], [10.32, 10.54, 4.42], [1.4, 4.03, 3.74], [2.71, 2.6, 1.56], [8.86, 7.41, 6.33], [5.06, 6.56, 7.19], [9.1, 5.5, 0.03], [7.57, 0.08, 4.94], [7.56, 1.15, 8.19], [0.83, 3.97, 6.71], [4.39, 0.15, 8.82], [4.18, 9.01, 10.66], [10.64, 6.09, 8.08], [2.76, 6.68, 9.95], [9.19, 9.53, 9.46], [10.51, 3.56, 9.03], [8.8, 8.5, 1.0], [8.59, 2.5, 3.7], [0.56, 7.94, 5.03], [5.24, 1.89, 0.37], [8.15, 2.71, 1.2], [7.81, 5.09, 7.38], [3.67, 0.18, 1.5], [3.81, 4.39, 5.78], [3.84, 4.88, 0.95], [0.79, 6.18, 2.15], [9.32, 10.76, 6.78], [4.94, 0.4, 6.22], [9.75, 5.07, 5.12], [7.92, 7.23, 9.09]], "Si": [[5.07, 4.93, 2.05], [7.87, 1.76, 2.41]], "Sn": [[10.01, 7.74, 8.81], [3.7, 5.92, 8.47], [7.01, 7.01, 7.19], [1.39, 2.92, 8.36], [1.94, 4.96, 5.39], [1.91, 0.97, 0.75], [2.2, 8.43, 10.56], [1.55, 7.86, 3.2], [1.2, 0.55, 4.18], [1.86, 8.32, 6.63], [7.43, 8.72, 10.54], [10.03, 6.89, 1.27], [2.47, 0.2, 8.08], [8.47, 6.51, 4.43], [7.09, 5.44, 10.47], [4.49, 2.51, 6.21], [4.45, 1.92, 2.41], [3.93, 10.17, 4.85], [7.14, 3.14, 7.69], [9.75, 9.1, 5.63], [9.49, 3.31, 10.77], [9.13, 1.29, 5.31], [9.53, 0.48, 8.66], [7.14, 10.0, 3.27], [9.82, 4.61, 7.13], [6.12, 10.7, 7.74], [5.0, 10.82, 10.83]]}}, "density": {"method": "The volume that VASP's r²SCAN+rVV10 gave after the learned potential's quench.", "known_error": "It was 4% from the measured density (root mean square) in 45 oxide glasses and dense films.", "g_per_cm3": 6.44}, "thermal_conductivity": {"method": "Calculated by the harmonic theory of Allen and Feldman, in r²SCAN+rVV10 without spin, by our plane-wave PAW DFT code. That relaxed the cell's atoms again at its volume, to 0.003 eV/Å, and found its force constants by perturbation theory, at 500 eV and Γ. They were interpolated to 4×4×4 wavevectors, with the long-ranged forces of the Born charges. A mode's diffusivity sums its couplings to the others by the heat flux, and we gave that sum's delta function a Gaussian's standard deviation of 1.1 meV, which is four spacings of the lower half of the modes. The modes have Bose–Einstein statistics, and the structure is frozen at every temperature. Anharmonicity, the long free paths of sound waves, any electrons' heat and a film's interfaces are left out.", "known_error": "It usually reads low, and it failed its check on films. For about 55 bulk oxide glasses at room temperature, it gave a median 0.8 of the measured value, and 0.65 to 1.1 for eight in ten. About a quarter of those were measured as diffusivities, which we multiplied by our own heat capacities. For 19 oxide and nitride films the median was 0.8 too, but that range was 0.5 to 1.6, and it predicted the changes between one laboratory's films no better than assuming none. In–Zn and In–Ga–Zn oxides read 0.45 to 0.75, and no oxide of Hf or Zr could be checked. Other temperatures are nearly unchecked, and the cold values can be much lower still, as Si₃N₄'s was at 100 K.", "at_300_k_w_per_m_k": 0.792, "along_x_y_and_z_at_300_k_w_per_m_k": [0.808, 0.789, 0.78], "by_temperature_w_per_m_k": {"100 K": 0.435, "150 K": 0.578, "200 K": 0.676, "250 K": 0.744, "300 K": 0.792, "400 K": 0.851, "500 K": 0.884, "600 K": 0.903}}, "dielectric_response": {"method": "Perturbation theory in r²SCAN+rVV10 by our DFT code, on a shifted 2×2×2 mesh, with the ions' part from the harmonic modes at Γ. One soft mode can dominate that part in a cell.", "known_error": "These weren't themselves checked against measurements. In 356 oxide cells both constants were a median 2% above those of a method in VASP, whose static constant erred by about 25% against measured oxides. That one was 1.6 to 1.8 times too high for five of nine films with much La or Zr, and only 0.4 to 0.6 of the four highest measured constants, those of Nb₂O₅, SrTa₂O₆, LaLuO₃ and a bismuth borate.", "electronic_dielectric_constant": 4.24, "static_dielectric_constant": 16.0, "mean_born_charges_e": {"In": 3.46, "O": -2.06, "Si": 3.3, "Sn": 4.1}}, "run_times": ["r²SCAN+rVV10 relaxation, perturbation theory with a field and Allen–Feldman sums in our DFT code (102 atoms): 515 s on 16 vCPUs (AMD EPYC)."]}